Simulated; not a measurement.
{"formula": "Rb2PaOCl5", "space_group": "I4mm", "property": "relaxed structure and formation energy", "method": {"name": "r²SCAN+rVV10", "program": "dft", "known_error": "On compounds of Pa to Cm in our tests, with or without rVV10, it missed over 50 measured formation enthalpies by 0.07 to 0.08 eV per atom and 147 volumes by 2.2% on average. Its competing phases and elements may have used any of our builds. Put on one zero, their energies agreed within 0.13 meV per atom in nine of ten, but about one magnetic run in fifty ended in another state."}, "notes": ["The values with spin–orbit coupling rest on a further run, with no atom moved. All the others leave it out. With Pa to Cm we haven't tested the coupling's effect on the formation energy against measurement, and it can differ much between functionals and between programs.", "The hull is built from a list of measured and predicted phases of these elements, in the same method. Most of those were relaxed by a learned potential and then loosely by DFT, which in a few left the potential's cell as it was.", "In our tests the cohesive energies of Th to Cm missed by up to 1 eV per atom.", "A label such as Cl1 counts that element's sites, in the structure's order.", "The formation energy is relative to bcc Rb, tetragonal Pa, O₂ molecules and Cl₂ molecules.", "Our list of phases has no other structure of this formula, so none was compared.", "Few compounds of Pa have been made, so a missing competing phase is likelier than usual.", "Protactinium has no stable isotope, so this crystal is radioactive.", "Where empty 5f levels set the gap, that in r²SCAN+rVV10 can be far narrower than a hybrid functional's, and we haven't tested it against measurement.", "With spin–orbit coupling a gap in r²SCAN+rVV10 is usually too narrow, so it needn't be nearer the real one than the gap without."], "values": {"formation_energy_eV_per_atom": -2.5, "energy_above_hull_meV_per_atom": 47, "cohesive_energy_eV_per_atom": 4.49, "band_gap_eV": 3.61, "gap_is_direct": false, "least_direct_gap_eV": 3.63, "density_g_per_cm3": 3.78, "volume_Å3_per_atom": 29.06, "magnetic_order": "none", "formation_energy_with_spin_orbit_eV_per_atom": -2.505, "band_gap_with_spin_orbit_eV": 3.34, "least_direct_gap_with_spin_orbit_eV": 3.35, "dimensions_of_bonding": 3, "is_polar": true, "nearest_neighbours_Å": {"Pa–O": 1.84, "Pa–Cl": 2.6, "Rb–Cl": 3.53}, "neighbours": {"Rb": "10 Cl (4 at 3.53, 4 at 3.58 and 2 at 3.67 Å) and 2 O at 3.70 Å [RbCl₁₀O₂ cuboctahedron]", "Pa": "1 O at 1.84 Å and 5 Cl (1 at 2.60 and 4 at 2.66 Å) [PaOCl₅ octahedron, uneven bonds, angles 86 to 94°]", "O": "1 Pa at 1.84 Å and 4 Rb at 3.70 Å", "Cl1": "1 Pa at 2.60 Å and 4 Rb at 3.67 Å", "Cl2": "1 Pa at 2.66 Å and 4 Rb (2 at 3.53 and 2 at 3.58 Å)"}, "lowest_mixture_of_other_formulas": [{"formula": "RbPaOCl4", "space_group": "C2/m", "share_of_atoms": 0.778, "formation_energy_eV_per_atom": -2.623, "structure_is_by_analogy": true}, {"formula": "RbCl", "space_group": "Pm-3m", "share_of_atoms": 0.222, "formation_energy_eV_per_atom": -2.282, "structure_is_from": "the Materials Project"}], "energy_above_that_mixture_meV_per_atom": 47}, "structure": {"cell": {"a": 7.341, "c": 9.705}, "sites": [["Rb", "4b", 0, 0.5, 0], ["Pa", "2a", 0, 0, 0.2362], ["O", "2a", 0, 0, 0.0467], ["Cl", "2a", 0, 0, 0.5042], ["Cl", "8c", 0.2554, 0.2554, 0.2538]], "relaxed_in": "r²SCAN+rVV10", "before_relaxation": {"source": "a calculated one from the Alexandria database", "space_group": "I4mm", "cell": {"a": 7.608, "c": 10.173}, "sites": [["Rb", "4b", 0, 0.5, 0], ["Pa", "2a", 0, 0, 0.2408], ["O", "2a", 0, 0, 0.0576], ["Cl", "2a", 0, 0, 0.4982], ["Cl", "8c", 0.2476, 0.2476, 0.2535]]}}, "notes_on_the_results": {"notes": ["DFT reaches this structure both by itself and after a learned potential has taken the relaxation's first steps. No distortion of lower symmetry was looked for, except any that an order of spins or orbitals brings, so the crystal may be unstable against one.", "The RbCl in the mixture lies 5 meV per atom below its usual form, which is in space group Fm-3m (COD 9009736).", "No moments survive from a start with parallel spins.", "The band gap is indirect, from a point near k = (0.18, 0.18, 1) to Γ. The least direct gap lies at a point near k = (0.17, 0.17, 1). Here k is in the reciprocal axes of the conventional cell."]}, "run_times": {"relaxation_and_ground_state": ["The learned potential PET-MAD, first guess at the structure, which DFT may not use (9 atoms): 11 s on 4 vCPUs (AMD EPYC).", "r²SCAN+rVV10 single point, 4 runs (9 atoms): from 6 s (3×3×3 k-mesh) to 25 s (144 k-points) on 4 vCPUs (Intel Xeon), summing to 74 s.", "r²SCAN+rVV10 relaxation, 2 runs (9 atoms): 10 s (3×3×3 k-mesh, 5 steps) and 29 s (45 k-points, 6 steps) on 4 vCPUs.", "r²SCAN+rVV10 single point with band energies, 2 runs (9 atoms, 45 k-points): 10 s (bands at 17 k-points) and 11 s (bands at 38 k-points) on 4 vCPUs (AMD EPYC).", "r²SCAN+rVV10+SOC single point with band energies, 2 runs (9 atoms, 3×3×3 k-mesh): 14 s (bands at 11 k-points) and 17 s (with a search for the band edges over many further k-points) on 16 vCPUs (Intel Xeon).", "Together these used 18 vCPU-minutes."]}}